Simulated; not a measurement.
{"material": "amorphous Al₇₆Hf₁₂Si₁₂ oxide", "nominal_atomic_percent": {"Al": 29.01, "Hf": 4.58, "O": 61.83, "Si": 4.58}, "how_its_cells_were_made": "The learned potential PET-MAD-S 1.6 cooled 6 melts of about 99 atoms (starting temperature 3100 to 3700 K) at 68 to 81 K/ps, with its pressure corrected to DFT's, to 45% of their starting temperature, and then to 300 K in a few ps. VASP, in r²SCAN+rVV10 without spin, then relaxed each glass's atoms and volume at 0 K. Springs kept the hot anions from pairing. So fast a quench leaves more disorder than a real glass has, and the composition may really crystallise or unmix.", "cell": "Number 1 of 6. One cell's values scatter about the glass's.", "atoms_in_the_cell": {"Al": 28, "Hf": 4, "O": 60, "Si": 5}, "structure": {"method": "A learned potential's quench, last relaxed in r²SCAN+rVV10 by our DFT code.", "cubic_cell_side_angstrom": 10.065, "positions_angstrom": {"Al": [[7.65, 0.54, 7.68], [5.65, 7.41, 0.98], [4.87, 0.11, 9.08], [2.89, 5.72, 0.32], [2.8, 1.35, 7.14], [7.79, 3.08, 5.6], [5.5, 4.72, 0.26], [4.78, 0.08, 2.12], [1.49, 0.02, 3.06], [9.35, 4.78, 3.9], [4.09, 0.2, 4.86], [5.77, 2.6, 7.94], [0.97, 6.82, 7.82], [2.07, 5.94, 5.3], [6.65, 2.15, 0.56], [1.15, 9.25, 5.63], [3.65, 8.1, 6.6], [0.41, 3.68, 7.0], [9.84, 1.9, 4.06], [9.65, 2.3, 9.56], [1.81, 6.19, 2.63], [8.38, 8.04, 6.69], [6.17, 7.91, 8.38], [1.44, 3.23, 2.02], [2.29, 0.92, 0.19], [6.2, 4.36, 2.97], [0.25, 9.75, 8.43], [0.84, 8.4, 0.65]], "Hf": [[8.44, 10.01, 1.53], [3.19, 4.56, 7.63], [5.88, 5.48, 5.92], [8.07, 5.32, 8.54]], "O": [[2.02, 4.78, 1.59], [6.43, 1.09, 9.04], [3.69, 1.87, 5.46], [8.97, 5.84, 0.26], [8.82, 6.3, 2.96], [4.29, 1.54, 8.05], [10.02, 3.39, 2.99], [2.25, 5.99, 8.78], [4.94, 8.29, 2.43], [3.91, 4.31, 9.5], [2.83, 9.8, 6.21], [1.95, 7.13, 1.19], [9.67, 8.24, 1.98], [7.54, 4.54, 6.67], [3.32, 0.12, 3.27], [6.44, 0.64, 1.63], [6.72, 7.02, 6.85], [1.01, 8.18, 8.95], [9.24, 6.66, 7.68], [0.84, 5.69, 4.03], [7.6, 4.24, 4.13], [6.82, 5.46, 1.67], [1.16, 5.27, 6.75], [9.96, 0.82, 2.62], [4.03, 0.74, 0.54], [5.66, 6.24, 4.0], [5.37, 8.66, 9.89], [1.19, 2.33, 0.48], [1.81, 9.74, 1.32], [5.71, 3.33, 1.55], [4.06, 6.3, 6.64], [1.9, 7.54, 6.27], [9.28, 1.21, 8.16], [8.9, 7.38, 5.11], [1.01, 0.85, 4.8], [5.04, 3.97, 7.05], [9.67, 9.74, 0.03], [3.09, 6.66, 3.78], [1.87, 0.56, 8.56], [7.68, 8.88, 8.27], [6.98, 2.01, 6.77], [2.7, 2.74, 3.15], [9.55, 3.79, 8.52], [8.08, 1.6, 4.44], [8.41, 2.0, 0.7], [0.83, 8.56, 3.98], [2.91, 4.36, 5.3], [9.95, 9.15, 6.8], [7.48, 9.65, 6.04], [4.79, 8.91, 7.66], [6.59, 3.61, 9.28], [5.1, 3.71, 4.19], [6.33, 6.27, 9.3], [9.62, 3.3, 5.49], [4.48, 6.07, 1.05], [5.73, 0.42, 4.15], [7.37, 7.88, 1.26], [1.93, 2.89, 7.37], [8.07, 9.2, 3.54], [4.46, 8.41, 5.01]], "Si": [[3.58, 3.16, 4.44], [4.55, 7.4, 3.74], [7.27, 0.18, 4.57], [9.3, 7.93, 3.64], [8.13, 6.45, 1.46]]}}, "density": {"method": "The volume that VASP's r²SCAN+rVV10 gave after the learned potential's quench.", "known_error": "It was 4% from the measured density (root mean square) in 45 oxide glasses and dense films.", "g_per_cm3": 4.19}, "thermal_conductivity": {"method": "Calculated by the harmonic theory of Allen and Feldman, in r²SCAN+rVV10 without spin, by our plane-wave PAW DFT code. That relaxed the cell's atoms again at its volume, to 0.003 eV/Å, and found its force constants by perturbation theory, at 500 eV and Γ. They were interpolated to 4×4×4 wavevectors, with the long-ranged forces of the Born charges. A mode's diffusivity sums its couplings to the others by the heat flux, and we gave that sum's delta function a Gaussian's standard deviation of 1.6 meV, which is four spacings of the lower half of the modes. The modes have Bose–Einstein statistics, and the structure is frozen at every temperature. Anharmonicity, the long free paths of sound waves, any electrons' heat and a film's interfaces are left out.", "known_error": "It usually reads low, and it failed its check on films. For about 55 bulk oxide glasses at room temperature, it gave a median 0.8 of the measured value, and 0.65 to 1.1 for eight in ten. About a quarter of those were measured as diffusivities, which we multiplied by our own heat capacities. For 19 oxide and nitride films the median was 0.8 too, but that range was 0.5 to 1.6, and it predicted the changes between one laboratory's films no better than assuming none. In–Zn and In–Ga–Zn oxides read 0.45 to 0.75, and no oxide of Hf or Zr could be checked. Other temperatures are nearly unchecked, and the cold values can be much lower still, as Si₃N₄'s was at 100 K.", "at_300_k_w_per_m_k": 1.37, "along_x_y_and_z_at_300_k_w_per_m_k": [1.34, 1.38, 1.4], "by_temperature_w_per_m_k": {"100 K": 0.48, "150 K": 0.787, "200 K": 1.04, "250 K": 1.23, "300 K": 1.37, "400 K": 1.55, "500 K": 1.66, "600 K": 1.72}}, "dielectric_response": {"method": "Perturbation theory in r²SCAN+rVV10 by our DFT code, on a shifted 2×2×2 mesh, with the ions' part from the harmonic modes at Γ. One soft mode can dominate that part in a cell.", "known_error": "These weren't themselves checked against measurements. In 356 oxide cells both constants were a median 2% above those of a method in VASP, whose static constant erred by about 25% against measured oxides. That one was 1.6 to 1.8 times too high for five of nine films with much La or Zr, and only 0.4 to 0.6 of the four highest measured constants, those of Nb₂O₅, SrTa₂O₆, LaLuO₃ and a bismuth borate.", "electronic_dielectric_constant": 3.04, "static_dielectric_constant": 10.1, "mean_born_charges_e": {"Al": 2.89, "Hf": 4.45, "O": -1.93, "Si": 3.36}}, "run_times": ["r²SCAN+rVV10 relaxation, perturbation theory with a field and Allen–Feldman sums in our DFT code (97 atoms): 334 s on 16 vCPUs (AMD EPYC)."]}